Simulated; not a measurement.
{"formula": "Li2MgHfO4", "space_group": "I-4m2", "property": "relaxed structure and formation energy", "method": {"name": "r²SCAN", "program": "dft", "known_error": "On oxides and halides in our tests, it missed measured formation enthalpies by 0.07 eV per atom and volumes by 1% on average. Its competing phases and elements may have used any of our builds. Put on one zero, their energies agreed within 0.13 meV per atom in nine of ten, but about one magnetic run in fifty ended in another state."}, "notes": ["A learned potential took the relaxation's first steps, and DFT finished it. No distortion of lower symmetry was looked for, except any that an order of spins or orbitals brings, so the crystal may be unstable against one.", "The values with spin–orbit coupling rest on a further run, with no atom moved. All the others leave it out.", "The hull is built from a list of measured and predicted phases of these elements, in the same method. Most of those were relaxed by a learned potential and then loosely by DFT, which in a few left the potential's cell as it was.", "In our tests the cohesive energies of 22 transition metals missed by 0.4 eV per atom on average, and a compound carries its elements' errors in proportion.", "A label such as Li1 counts that element's sites, in the structure's order.", "The formation energy is relative to bcc Li, hcp Mg, hcp Hf and O₂ molecules.", "Our list of phases has no other structure of this formula, so none was compared.", "The gap in r²SCAN is typically 20 to 30% too narrow, by our tests."], "structure": {"cell": {"a": 4.178, "c": 8.976}, "sites": [["Li", "2a", 0, 0, 0], ["Li", "2c", 0, 0.5, 0.25], ["Mg", "2b", 0, 0, 0.5], ["Hf", "2d", 0, 0.5, 0.75], ["O", "4e", 0, 0, 0.2631], ["O", "4f", 0, 0.5, 0.5206]], "relaxed_in": "r²SCAN", "before_relaxation": {"source": "a calculated one, made by putting other elements into a structure from the Materials Project or the Crystallography Open Database and relaxing it with the learned potential PET-OMat", "space_group": "I-4m2", "cell": {"a": 4.194, "c": 9.156}, "sites": [["Li", "2a", 0, 0, 0], ["Li", "2c", 0, 0.5, 0.25], ["Mg", "2b", 0, 0, 0.5], ["Hf", "2d", 0, 0.5, 0.75], ["O", "4e", 0, 0, 0.2634], ["O", "4f", 0, 0.5, 0.5243]]}}, "values": {"formation_energy_eV_per_atom": -2.985, "energy_above_hull_meV_per_atom": 13, "cohesive_energy_eV_per_atom": 5.81, "band_gap_eV": 4.19, "gap_is_direct": false, "least_direct_gap_eV": 4.36, "density_g_per_cm3": 5.95, "volume_Å3_per_atom": 9.79, "magnetic_order": "none", "formation_energy_with_spin_orbit_eV_per_atom": -2.984, "band_gap_with_spin_orbit_eV": 4.18, "least_direct_gap_with_spin_orbit_eV": 4.34, "dimensions_of_bonding": 3, "is_polar": false, "nearest_neighbours_Å": {"Hf–O": 2.06, "Li–O": 2.09, "Mg–O": 2.1}, "neighbours": {"Li1": "6 O (4 at 2.10 and 2 at 2.36 Å) [LiO₆ octahedron, uneven bonds, angles 85 to 95°]", "Li2": "6 O (4 at 2.09 and 2 at 2.43 Å) [LiO₆ octahedron, uneven bonds, angles 87 to 93°]", "Mg": "6 O (4 at 2.10 and 2 at 2.13 Å) [MgO₆ octahedron, angles 85 to 95°]", "Hf": "6 O (2 at 2.06 and 4 at 2.09 Å) [HfO₆ octahedron, angles 87 to 93°]", "O1": "3 Li (2 at 2.09 and 1 at 2.36 Å), 2 Hf at 2.09 Å and 1 Mg at 2.13 Å", "O2": "1 Hf at 2.06 Å, 3 Li (2 at 2.10 and 1 at 2.43 Å) and 2 Mg at 2.10 Å"}, "shortest_distances_of_other_pairs_Å": {"Li–Mg": 2.95, "Li–Hf": 2.95, "Li–Li": 3.07, "Mg–Hf": 3.07}, "lowest_mixture_of_other_formulas": [{"formula": "Li2HfO3", "space_group": "C2/c", "share_of_atoms": 0.75, "formation_energy_eV_per_atom": -3.007, "structure_is_from": "the Materials Project"}, {"formula": "MgO", "space_group": "Fm-3m", "share_of_atoms": 0.25, "formation_energy_eV_per_atom": -2.973, "structure_is_from": "the Materials Project"}], "energy_above_that_mixture_meV_per_atom": 13}, "notes_on_the_results": {"notes": ["Through its 6 O, Li1 shares edges with 4 Li, 4 Mg and 4 Hf, and corners with 4 Li (Li–O–Li 170°) and 2 Mg. Through its 6 O, Li2 shares edges with 4 Li, 4 Mg and 4 Hf, and corners with 4 Li (Li–O–Li 174°) and 2 Hf. Through its 6 O, Mg shares edges with 8 Li and 4 Hf, and corners with 2 Li and 4 Mg (Mg–O–Mg 170°). Through its 6 O, Hf shares edges with 8 Li and 4 Mg, and corners with 2 Li and 4 Hf (Hf–O–Hf 174°).", "No moments survive from a start with parallel spins.", "The band gap is indirect, from the zone-boundary point k = (0.5, 0.5, 0.5) to Γ. The least direct gap lies at Γ. Here k is in the reciprocal axes of the conventional cell."]}, "run_times": {"relaxation_and_ground_state": ["r²SCAN single point, 3 runs (8 atoms): from 2 s (75 k-points) to 6 s (600 k-points) on 4 vCPUs, summing to 13 s.", "r²SCAN relaxation (8 atoms, 128 k-points, 6 steps): 6 s on 4 vCPUs (AMD EPYC 9R45).", "r²SCAN single point with band energies, 2 runs (8 atoms, 128 k-points): 3 s (bands at 6 k-points) and 12 s (bands at 91 k-points) on 4 vCPUs (Intel Xeon).", "r²SCAN+SOC single point with band energies (8 atoms, 75 k-points, bands at 9 k-points): 5 s on 4 vCPUs (Intel Xeon 6975P-C).", "Together these used 2.6 vCPU-minutes."]}}